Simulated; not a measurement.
{"formula": "ZnNi2O4", "space_group": "Cm", "property": "magnetic ground state among collinear orders", "method": {"name": "r²SCAN+U (U = 2.4 eV on Ni)", "program": "dft", "known_error": "On oxides and halides with a U in our tests, it told rightly whether a magnet has a net moment or is an antiferromagnet in 158 of 184, missed measured ordered moments by 0.3 μB on average, and gave an order to 10 of 11 that really have none. Its competing phases and elements may have used any of our builds. Put on one zero, their energies agreed within 0.13 meV per atom in nine of ten, but about one magnetic run in fifty ended in another state."}, "notes": ["The moments are spins alone, and a site's is that within a sphere whose radius is about 0.4 of its atom's shortest bond.", "A label such as Ni5 counts that element's sites, in the structure's order.", "In our tests on oxides of divalent Mn or Ni, the gap in r²SCAN with a U was mostly too narrow, by up to 1.8 eV.", "With a U, an order of the d orbitals can distort a crystal far more than it really does."], "caution": "Some of these results are doubtful; see the notes after them.", "structure": {"cell": {"a": 10.026, "b": 5.784, "c": 14.337, "beta": 90.94}, "sites": [["Zn", "2a", 0, 0, 0], ["Zn", "2a", 0.0044, 0, 0.6166], ["Zn", "2a", 0.0142, 0, 0.2361], ["Zn", "2a", 0.3312, 0, 0.666], ["Zn", "2a", 0.6644, 0, 0.3338], ["Zn", "2a", 0.6727, 0, 0.9516], ["Ni", "2a", 0.1714, 0, 0.4496], ["Ni", "2a", 0.3392, 0, 0.2844], ["Ni", "2a", 0.3441, 0, 0.9043], ["Ni", "2a", 0.5077, 0, 0.1195], ["Ni", "2a", 0.6755, 0, 0.5702], ["Ni", "2a", 0.8398, 0, 0.7846], ["Ni", "4b", 0.0886, 0.2501, 0.7844], ["Ni", "4b", 0.2575, 0.2501, 0.119], ["Ni", "4b", 0.4204, 0.25, 0.45], ["O", "2a", 0.0176, 0, 0.3721], ["O", "2a", 0.153, 0, 0.7148], ["O", "2a", 0.1935, 0, 0.1876], ["O", "2a", 0.3245, 0, 0.5288], ["O", "2a", 0.3571, 0, 0.0399], ["O", "2a", 0.4848, 0, 0.3808], ["O", "2a", 0.5228, 0, 0.8546], ["O", "2a", 0.6611, 0, 0.1973], ["O", "2a", 0.6886, 0, 0.7058], ["O", "2a", 0.8221, 0, 0.05], ["O", "2a", 0.8538, 0, 0.5198], ["O", "2a", 0.9934, 0, 0.8635], ["O", "4b", 0.0847, 0.2288, 0.5202], ["O", "4b", 0.095, 0.273, 0.048], ["O", "4b", 0.2526, 0.2715, 0.8549], ["O", "4b", 0.2589, 0.2237, 0.3776], ["O", "4b", 0.4194, 0.2239, 0.1908], ["O", "4b", 0.4266, 0.2731, 0.7131]], "relaxed_in": "r²SCAN+U (U = 2.4 eV on Ni)", "starting_structure": "a calculated one from the Materials Project"}, "values": {"magnetic_order": "ferrimagnetic", "kind_of_order_is_decided_in_this_method": true, "net_moment_μB_per_formula_unit": 0.67, "magnetisation_T": 0.11, "site_moments_μB": {"Ni5": -1.67, "Ni2": 1.64, "Ni3": -1.67, "Ni7": 1.03, "Ni6": 0.14, "Ni8": 0.99, "Ni4": 0.11, "Ni9": 1.03, "Ni1": 0.15, "O1": 0.09, "O12": 0.11, "O8": 0.12, "O9": 0.04, "O5": 0.05, "O4": 0.1, "O13": -0.11, "O11": -0.17, "O14": -0.05, "O10": -0.1, "O15": -0.11, "O7": -0.17, "O6": -0.07, "O3": -0.06, "O18": -0.05, "O2": -0.1}, "list_of_orders": [{"order": "the ground state's order (spins opposed in none of the Ni2–Ni9 pairs at 2.88 Å, none of the Ni2–Ni8 pairs at 2.89 Å, all of the Ni3–Ni7 pairs at 3.34 Å, all of the Ni5–Ni9 pairs at 3.35 Å and all of the Ni5–Ni7 pairs at 3.54 Å)", "energy_meV_per_magnetic_atom": -13.1}, {"order": "spins opposed in all of the Ni2–Ni9 pairs at 2.88 Å, none of the Ni2–Ni8 pairs at 2.89 Å, all of the Ni3–Ni7 pairs at 3.34 Å, all of the Ni5–Ni9 pairs at 3.35 Å and all of the Ni5–Ni7 pairs at 3.54 Å", "energy_meV_per_magnetic_atom": -9.8}, {"order": "spins opposed in none of the Ni2–Ni9 pairs at 2.88 Å, all of the Ni2–Ni8 pairs at 2.89 Å, all of the Ni3–Ni7 pairs at 3.34 Å, all of the Ni5–Ni9 pairs at 3.35 Å and all of the Ni5–Ni7 pairs at 3.54 Å", "energy_meV_per_magnetic_atom": -9.5}, {"order": "parallel spins", "energy_meV_per_magnetic_atom": 0}]}, "ground_state": {"method": "r²SCAN+U", "program": "dft", "energy_above_hull_meV_per_atom": 44}, "notes_on_the_results": {"notes": ["By their coarse meshes of k-points, the list's energies can be several meV off.", "The crystal's relaxation began in space group P3m1 with 42 atoms in the primitive cell, and didn't keep that symmetry.", "The crystal lies 44 meV per atom above another structure of this formula, one from the Materials Project in space group I4_1/a.", "Spins are parallel out to 2.89 Å, and opposed in all of the Ni3–Ni7 pairs at 3.35 Å and in all of the Ni5–Ni9 pairs at 3.35 Å.", "This is the lowest state found from 61 collinear starts. The list's distances and energies, per magnetic atom, are from rougher runs with fewer k-points, on the structure relaxed from parallel spins. With the two compared states relaxed and with the full k-points, this state lies 13.8 meV per magnetic atom below parallel spins. The list leaves out further states, from −9.3 up. The atoms that count as magnetic here are 3/4 of the Ni.", "The electrons with a U may settle in several states, and this is the lowest that a search found in this cell. The orbitals with a U have less symmetry than the starting structure, and the atoms were free to follow."]}}